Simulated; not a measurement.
{"formula": "SiP2", "space_group": "Pa-3", "property": "relaxed structure and ground state", "method": {"name": "r²SCAN+D4", "program": "dft", "in_general": "The crystal is relaxed with density functional theory in a plane-wave PAW code, using r²SCAN+D4, with spin. That is r²SCAN, a meta-GGA functional, with the D4 correction for dispersion forces. DFT starts from a learned potential's guess (PET-MAD or PET-OMat) where that lies near the starting structure, and from the starting structure too where the guess goes far. A few collinear magnetic orders are tried wherever a moment survives, and the relaxation keeps the starting symmetry unless such an order lowers it. All this is at 0 K, for perfectly ordered crystals, without zero-point energy, spin–orbit coupling or a Hubbard U. D4 adds an attraction between pairs of atoms, whose strength goes by their elements, their numbers of neighbours and their estimated charges, and a term for triples. For many elements the pairs' strength can change abruptly with the number of neighbours, which put steps of up to 40 meV per atom in the energies of their measured crystals as we scaled the cells. Such steps turned up with Be, Na, Mg, K, Ca, Cr, Mn, Fe, Co, Ni, Rb, Sr, Tc, Ru, Pd, In, Sn, Cs, Ba, Eu, Re, Os, Tl and Pb, though seldom with some of them. Smaller ones, of up to about 7 meV per atom, also turned up with some of the other elements, most often Mo and W."}, "structure": {"cell": {"a": 5.702}, "sites": [["Si", "4a", 0, 0, 0], ["P", "8c", 0.3912, 0.3912, 0.3912]], "relaxed_in": "r²SCAN+D4", "starting_structure": "a measured one from the Crystallography Open Database", "before_relaxation": {"space_group": "Pa-3", "cell": {"a": 5.691}, "sites": [["Si", "4a", 0, 0, 0], ["P", "8c", 0.3906, 0.3906, 0.3906]]}}, "values": {"volume_Å3_per_atom": 15.45, "density_g_per_cm3": 3.23, "formation_energy_eV_per_atom": -0.179, "band_gap_eV": 0.0, "magnetic_order": "none"}, "measured": ["Measured at an unlisted temperature: a = 5.691 Å (Zeitschrift für Kristallographie 167, 1, 1984; COD 8104412). The relaxed volume is 0.6% larger. In the measured cell, the relaxed fractional coordinates put every atom within 0.01 Å of its measured place."], "notes_on_the_results": {"notes": ["Relaxed SiP₂: space group Pa-3, 12 atoms in the primitive cell, 15.45 Å³ per atom, 3.23 g/cm³", "Neighbours: Si has 6 P at 2.40 Å [SiP₆ octahedron, angles 86 to 94°]. P has 1 P at 2.15 Å and 3 Si at 2.40 Å.", "Formation energy: −0.179 eV per atom, from Si (space group Fd-3m) and black P (space group Cmce; measured enthalpies start from red P or else from white P, which lies higher).", "Magnetism: no moments survive from a start with parallel spins.", "Band gap (r²SCAN+D4): none, as the valence and conduction bands overlap, by at least 0.63 eV. The density of states at the Fermi level, averaged over about 0.1 eV, is 0.12 per eV per atom."]}, "run_times": {"this_calculation": ["r²SCAN+D4 single point, 4 runs (12 atoms): from 4 s (54 k-points, spin-polarised) to 6 s (250 k-points, spin-polarised, light settings) on 4 vCPUs (AMD EPYC), summing to 20 s.", "r²SCAN+D4 relaxation (12 atoms, 250 k-points, 5 steps): 8 s on 16 vCPUs (Intel Xeon).", "r²SCAN+D4 single point with band energies, 2 runs (12 atoms, 250 k-points): 5 s (bands at 9 k-points) and 8 s (bands at 69 k-points) on 4 vCPUs (AMD EPYC).", "r²SCAN+D4 single point with band energies (12 atoms, 250 k-points, bands at 249 k-points): 19 s on 16 vCPUs (Intel Xeon).", "Together these used 9.4 vCPU-minutes."]}}